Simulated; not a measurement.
{"formula": "CsYbS2", "space_group": "R-3m", "property": "plasma frequency and Fermi velocity", "method": {"name": "r²SCAN+rVV10", "program": "The DFT code and BoltzTraP2 26.3.1", "known_error": "In our tests on 28 metals, its plasma frequencies missed the measured ones by 13% in the median and were mostly too high, most of all in the magnets Fe and FeSn, at 1.7 and 2.6 times the measured."}, "notes": ["BoltzTraP2 interpolated the bands from 761 irreducible k-points. The sums over the Fermi surface are at 300 K, without spin–orbit coupling, averaged over magnetic domains. The plasma frequency is Drude's, unscreened. All electrons are taken to have one mean free path λ, which isn't calculated. Correlations that make electrons heavier are left out.", "These are the figures of the magnetic order that is given, and can change much with that order.", "The remaining notes are on the crystal's structure and ground state.", "r²SCAN binds trivalent Yb too weakly, by about 0.6 eV for each Yb atom beyond its usual error, and divalent YbCl₂ by 0.4, in our tests against measurement. It also puts Yb's filled 4f levels too high, which narrows the gap of a compound of divalent Yb or closes it.", "r²SCAN+rVV10 can give a metal moments that are too large, or that the real one lacks, and can choose the wrong order."], "caution": "The crystal's structure or ground state is in some doubt; see the notes after the results.", "structure": {"cell": {"a": 4.036, "c": 23.775}, "sites": [["Cs", "3a", 0, 0, 0], ["Yb", "3b", 0, 0, 0.5], ["S", "6c", 0, 0, 0.2262]], "relaxed_in": "r²SCAN+rVV10", "starting_structure": "a calculated one from the Materials Project"}, "values": {"plasma_frequency_eV": 0.62, "rms_fermi_velocity_1e5_m_per_s": 1.03, "resistivity_times_mean_free_path_1e-16_ohm_m2": 180, "lowest_plasma_frequency_eV": 0.21, "highest_plasma_frequency_eV": 0.74, "resistivity_times_mean_free_path_along_best_axis_1e-16_ohm_m2": 128, "resistivity_times_mean_free_path_along_worst_axis_1e-16_ohm_m2": 995}, "ground_state": {"method": "r²SCAN+rVV10", "program": "dft", "energy_above_hull_meV_per_atom": 0, "magnetic_order": "antiferromagnetic"}, "notes_on_the_results": {"notes": ["The plasma frequency is 0.74 eV in the ab plane and 0.21 along c, with a root mean square of 0.62. On their own k-mesh, these sums have 0.39 states per eV and atom at the Fermi level.", "The resistivity times λ is 128 × 10⁻¹⁶ Ω m² in the ab plane and 995 along c, with a harmonic mean of 180.", "The remaining notes are on the crystal's structure and ground state.", "With an open 4f shell on Yb, the crystal may really have a gap: in our tests r²SCAN left none in NaYbS₂, to which HSE06 gave 2.2 eV."]}, "run_times": {"this_property": ["r²SCAN+rVV10 single point with band energies, 6 runs (8 atoms, 1,568 k-points, spin-polarised): from 1.7 min (bands at 380 k-points) to 2.8 min (bands at 320 k-points) on 16 vCPUs (AMD EPYC), summing to 13 min.", "BoltzTraP2, band interpolation and Boltzmann transport, 3 runs (8 atoms, 6 bands): from 3 s (104 irreducible k-points) to 5 s (761 irreducible k-points) on 4 vCPUs (AMD EPYC), summing to 11 s.", "Together these used 3.6 vCPU-hours."]}}